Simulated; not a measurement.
{"formula": "CsBiF6", "space_group": "R-3", "property": "point defect", "of": {"defect": "Sn on Bi's site"}, "method": {"name": "r²SCAN supercell at one k-point, searched from several starting structures in PBEsol, corrected for its size, and set against HSE06's band edges", "program": "VASP 6.6.1, with our DFT code for the band edges and the permittivity, and pydefect 0.10.1 for the correction", "known_error": "Twenty-four acceptors' levels were 0.26 eV from measured ones on average, and mostly too deep, and localised holes were up to 0.8 eV too deep; formation energies were 0.5 eV off for Schottky and Frenkel pairs, nearly all in halides, and a like calculation of neutral oxygen vacancies was 0.8 eV off."}, "notes": ["Charges from +1 to −1 were calculated, in a supercell of 48 atoms whose images lie 9.6 Å apart. There, at one mean-value k-point, away from Γ, VASP relaxed eleven defect structures with PBEsol, and then, with r²SCAN, the best at each charge that the defect held. A relaxation stops, often at its first step in the second functional, once it is predicted to gain under 4 meV more in the first or 8 meV in the second, and that gain is counted. One that runs out of steps may have up to 50 meV left. The size correction (after Kumagai and Oba) uses a static permittivity of 5.0 to 5.3 by axis.", "Only the nearest neighbours are listed, so longer bonds may be left out. In such a compound of Bi, HSE06's gap may be too wide as well as too narrow, and the levels' depths err with it. The edges' error also passes into the formation energies of charged states, and of those with a shallow or localised carrier.", "The remaining notes are on the crystal's structure and ground state.", "The gap of a halide in r²SCAN is typically 25 to 35% too narrow, by our tests."], "caution": "Some of these results are doubtful; see the notes after them.", "structure": {"cell": {"a": 7.975, "c": 8.173}, "sites": [["Cs", "3a", 0, 0, 0], ["Bi", "3b", 0, 0, 0.5], ["F", "18f", 0.0503, 0.2229, 0.6456]], "relaxed_in": "r²SCAN", "starting_structure": "a measured one from the Crystallography Open Database"}, "values": {"host_band_gap_eV": 5.4, "stable_charges": [0, -1], "further_charges_may_be_stable": true, "transition_levels": [{"charges": "0/-1", "above_valence_band_eV": 3.61, "below_conduction_band_eV": 1.79, "kind": "hole localised at the defect"}], "formation_energy_with_fermi_level_at_valence_band_top_eV": {"0": 0.96, "-1": 4.56}, "formation_energy_with_fermi_level_in_mid_gap_eV": 0.96, "growth_for_these_energies": {"favours_the_defect": "most", "chemical_potentials_from_elements_at_0_K_eV": {"Sn": -9.43, "Bi": -7.18}, "in_equilibrium_with": ["F₂ gas at 1000 K and 1 bar", "solid BiF₃ from the Materials Project", "solid Cs₂SnF₆ from the Materials Project"]}, "unpaired_electrons": {"0": 1, "-1": 0}, "capture_of_a_carrier": {"charge_before": 0, "captures": "electron", "zero_phonon_line_eV": 1.79, "relaxation_energy_eV": 1.45, "mean_phonon_energy_meV": 40, "huang_rhys_factor": 36.4, "classical_barrier_to_nonradiative_capture_eV": 0.02, "emission_peak_if_radiative_eV": null, "emission_width_at_300_K_eV": null}}, "ground_state": {"method": "r²SCAN", "program": "our DFT code", "energy_above_hull_meV_per_atom": 0, "magnetic_order": "none"}, "notes_on_the_results": {"notes": ["Aligned by the mean electrostatic potential, HSE06's valence-band top lies 1.10 eV below r²SCAN's, and its conduction-band bottom 0.41 eV above r²SCAN's, whose gap is 3.89 eV with the supercell's settings. These values leave out spin–orbit coupling, which widens the ground state's gap by 0.02 eV. Unless it is said below, a deep level stays put while those edges move, so its depth changes by that edge's shift.", "At the level (0/−1) the hole is localised on a pair of F that were 2.77 Å apart. Its energy is taken from the orbital that it empties, in the distorted cell with that orbital filled, since r²SCAN would spread it out, and moves with the valence-band top from r²SCAN to HSE06. It isn't known whether the defect can turn positive, since no starting structure put a second hole into the first one's distortion.", "At a charge of −1, it has 6 F at 1.98 Å, where Bi had 6 F at 2.01 Å. At a charge of 0 the defect has the localised hole. It is shared by two F, which close from 2.77 to 2.19 Å and hold 54% and 44% of its orbital.", "At a charge of 0 the defect can capture an electron from the conduction-band bottom, which frees 1.79 eV. The atoms then move, by 5.5 amu^½ Å in mass-weighted distance, and give 1.45 eV to phonons, so the emission peaks at 0.34 eV. Of that relaxation, 0.43 eV is the correction for the cell's size, mostly for the ions' polarisation beyond it. The motion and its forces are only those within the cell. By the forces that set off that motion, the phonons' mean energy is 40 meV, and so the Huang–Rhys factor is 36. That makes the band 0.57 eV wide at half its height in the cold, and 0.70 eV at 300 K. The two states' parabolas cross 0.02 eV up, which is the classical barrier to capture without light. Any error in HSE06's gap passes into these energies. Stiff modes rule the phonons' mean energy, so the Huang–Rhys factor is a lower bound. By these energies so much of what the capture frees goes to phonons that it would hardly give light, so its peak and width are only for information. The electron is taken from its band's edge, though by this method it first traps itself in this crystal, by 1.08 eV, which would lower the zero-phonon line by as much. In our tests in GaN, this method's emission peaks were 0.15 to 0.9 eV too low.", "At a charge of +1 at least one starting structure didn't settle, or rearranged the whole cell, and is left out.", "By this method a hole also traps itself in the perfect crystal, by 1.51 eV, so no more than the rest of its depth binds it to the defect.", "F₂ is taken as no richer than at 1000 K and 1 bar, and all else is at 0 K. With the Fermi level less than 0.84 eV below the conduction-band bottom its energy is below zero, so it would form until it had pushed the Fermi level back."]}, "run_times": {"this_property": ["Our DFT code, r²SCAN single point (8 atoms, 81 k-points): 3 s on 4 vCPUs (AMD EPYC 9R45).", "Our DFT code, HSE06 single point with band energies (8 atoms, 54 k-points, bands at 1 k-point): 17 s on 16 vCPUs (Intel Xeon).", "Our DFT code, r²SCAN single point with band energies (8 atoms, 128 k-points, bands at 4 k-points): 7 s on 4 vCPUs (Intel Xeon).", "Our DFT code, r²SCAN DFPT Γ-point phonons, permittivity and Born charges with their ground state (8 atoms, 81 k-points, further k-points of its own for the field's response): 14 s on 16 vCPUs (AMD EPYC).", "pydefect, finite-size charge corrections, 18 runs: 2 to 4 s each on 4 vCPUs, summing to 45 s.", "Its runs, timed or not, include those on the perfect crystal, and any on an element, but not those behind its hull of competing phases."]}}